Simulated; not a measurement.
{"formula": "C8H7IO", "space_group": "Cc", "property": "refractive index and optical absorption", "method": {"name": "r²SCAN+rVV10 by independent particles, moved to HSE06's gap, without excitons, local fields, phonons or spin–orbit coupling", "program": "dft", "known_error": "In our tests on three crystals of molecules or rare-gas atoms the refractive index was 6 to 9% too high, partly because their relaxed cells are denser than the measured ones."}, "notes": ["Local fields, which are strong in a molecule or a molecular ion, would lower the index most along its bonds, and can halve the birefringence, though they hardly changed a carbonate's.", "The onsets rest on HSE06's gap, which is too narrow in such crystals, and leave out excitons, which lower a real edge and so take back much of that error, or reverse it. In our two tests, that gap lay 0.3 and 0.4 eV above the measured edge of absorption.", "The remaining notes are on the crystal's structure and ground state.", "In a crystal of molecules, the gap in r²SCAN+rVV10 was typically 35 to 45% narrower than by G₀W₀ in our tests.", "With spin–orbit coupling a gap in r²SCAN+rVV10 is usually too narrow, so it needn't be nearer the real one than the gap without."], "caution": "Some of these results are doubtful; see the notes after them.", "values": {"refractive_index_at_long_wavelengths": 1.87, "electronic_permittivity": 3.48, "refractive_index_at_589_nm": 1.94, "refractive_index_at_589_nm_by_polarisation": {"along b": 1.64, "at 21° from c": 1.87, "at 16° from a": 2.25}, "birefringence_at_long_wavelengths": 0.504, "birefringence_at_589_nm": 0.609, "abbe_number": 15, "onset_of_direct_absorption_at_1_per_μm_eV": 3.8, "onset_above_band_gap_eV": 0.02, "onset_of_direct_absorption_at_10_per_μm_eV": 3.82, "direct_absorption_at_589_nm_per_μm": 0, "efficiency_of_an_ideal_solar_cell_0.5_μm_thick_by_direct_absorption_percent": 0.3}, "structure": {"cell": {"a": 19.18, "b": 6.822, "c": 5.807, "beta": 94.27}, "sites": [["C", "4a", 0, 0.1831, 0], ["C", "4a", 0.0322, 0.3086, 0.3836], ["C", "4a", 0.0508, 0.2417, 0.1697], ["C", "4a", 0.2813, 0.2708, 0.6147], ["C", "4a", 0.3355, 0.2331, 0.8088], ["C", "4a", 0.4102, 0.24, 0.7569], ["C", "4a", 0.43, 0.3057, 0.5432], ["C", "4a", 0.462, 0.1835, 0.9259], ["H", "4a", 0.0148, 0.1299, 0.835], ["H", "4a", 0.0721, 0.3537, 0.515], ["H", "4a", 0.2299, 0.2298, 0.6655], ["H", "4a", 0.2926, 0.1917, 0.4588], ["H", "4a", 0.2807, 0.4276, 0.5728], ["H", "4a", 0.3909, 0.3476, 0.4076], ["H", "4a", 0.4464, 0.1319, 0.0907], ["O", "4a", 0.3193, 0.202, 0.0062], ["I", "4a", 0.156, 0.2317, 0.097]], "relaxed_in": "r²SCAN+rVV10", "starting_structure": "a measured one from the Crystallography Open Database"}, "ground_state": {"method": "r²SCAN+rVV10", "program": "dft", "energy_above_hull_meV_per_atom": 192, "magnetic_order": "none"}, "notes_on_the_results": {"notes": ["Every transition is moved up by 0.75 eV, which makes the least direct gap 3.80 eV, as in HSE06. The band gap in HSE06 is 3.78 eV, and without phonons nothing is absorbed between the two.", "The transition across r²SCAN+rVV10's least direct gap, at Γ, is allowed: its Kane energy 2|p|²/m is 1.15 eV, as a mean over polarisations.", "The polarisations' onsets lie close together: their spread, from where one reaches 1 per μm to where all do, is 0.07 eV.", "Up to 11 eV, the mean ε₂, smoothed by 0.1 eV, has 7 peaks, of which the lowest in energy and the most prominent are 4.1 at 4.0 eV, 4.1 at 6.1 eV, 2.5 at 7.3 eV and 5.4 at 8.2 eV.", "Spin–orbit coupling, which is left out, narrows the least direct gap by 0.14 eV, and may move the onsets by as much.", "The remaining notes are on the crystal's structure and ground state.", "Its volume ends 6% smaller than in the measured structure from which it began. The calculation leaves out thermal and zero-point expansion."]}, "run_times": {"this_property": ["HSE06 single point with band energies (34 atoms, 15 k-points, bands at 7 k-points): 31 s on 16 vCPUs (Intel Xeon).", "r²SCAN+rVV10 single point with independent-particle optics (34 atoms, 48 k-points, 24-point k-mesh for the optics, 150 bands, k·p interpolation between the k-points): 40 s on 16 vCPUs (Intel Xeon).", "r²SCAN+rVV10 single point with independent-particle optics (34 atoms, 48 k-points, 1 k-point for the optics, 50 empty bands): 37 s on 16 vCPUs (Intel Xeon).", "Together these used 29 vCPU-minutes."]}}